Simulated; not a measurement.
{"formula": "La3RuGa2", "space_group": "Pnma", "property": "Mössbauer parameters", "of": {"nucleus": "99Ru"}, "method": {"name": "r²SCAN", "program": "dft", "known_error": "In our tests its isomer shifts missed 11 measured ones by 0.06 mm/s on average, of a range of 1.9."}, "notes": ["The parameters are for atoms at rest. Velocities are for the γ ray of 89.4 keV. The coupling is eQVzz, for the excited level's tabulated quadrupole moment Q of +231 mb (Stone, IAEA, INDC(NDS)-0833, 2021).", "The isomer shift is against Ru metal, from the density at the nucleus by a straight line that is fitted to the measured shifts of 11 sites. Four of those are complex ions, which we calculated in salts of our own choice. We haven't compared this nucleus's calculated couplings with measured ones."], "values": {"sites": {"Ru": {"isomer_shift_mm_per_s": -0.08, "quadrupole_coupling_mm_per_s": 1.08, "Vzz_1e21_V_per_m2": 13.9, "asymmetry": 0.67, "Vzz_axis": "at 28° to its shortest bond (to La)"}}}, "structure": {"cell": {"a": 12.534, "b": 4.662, "c": 11.051}, "sites": [["La", "4c", 0.0592, 0.25, 0.1122], ["La", "4c", 0.2325, 0.25, 0.7877], ["La", "4c", 0.3901, 0.25, 0.0558], ["Ru", "4c", 0.1072, 0.25, 0.3438], ["Ga", "4c", 0.28, 0.25, 0.4856], ["Ga", "4c", 0.4832, 0.25, 0.7945]], "relaxed_in": "r²SCAN", "starting_structure": "a calculated one from the Alexandria database"}, "ground_state": {"method": "r²SCAN", "program": "dft", "energy_above_hull_meV_per_atom": 56, "magnetic_order": "none"}, "notes_on_the_results": {"notes": ["By Löwdin's projections, Ru's d orbitals hold 7.44 electrons, and dxy + dx²−y² − (dxz + dyz)/2 − dz² is −0.07, with z along the axis of Vzz. These counts move charge from anions to cations, so they compare only between sites with like neighbours, and to about 0.03 electron. A positive imbalance makes Vzz more positive, but uneven p orbitals, which aren't counted, often outweigh it."]}, "run_times": {"this_property": ["r²SCAN single point with electric field gradients, 2 runs (24 atoms): 48 s (144 k-points) and 86 s (320 k-points) on 16 vCPUs (Intel Xeon).", "r²SCAN single point (24 atoms, 144 k-points): 72 s on 16 vCPUs (Intel Xeon).", "Together these used 55 vCPU-minutes."]}}